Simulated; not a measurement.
{"formula": "Ni6AuZn2", "space_group": "C2/m", "property": "magnetocrystalline anisotropy and orbital moments", "method": {"name": "r²SCAN with spin–orbit coupling, in the projected form, by second variation, summed by tetrahedra, without the spins' canting", "program": "dft", "known_error": "On 20 ferromagnetic metals in our tests, given their measured structures and orders, it had the measured easy direction for 16 and the anisotropy constant within a factor of two for 10, but another order can reverse its sign. r²SCAN has no unique form for spins that can tilt. On 60 random magnets with small cells, in the DFT code but with smearing, older PAW data and coarser k-meshes, the spin–orbit part in its multicollinear form, which we trust less, differed from the projected form's by a median of 21%, and had the other sign for 6."}, "notes": ["The anisotropy field is 2K/M, the magnetic hardness is √(K/μ₀M²), and the bound on the energy product is for a coercivity as large as that field.", "With so heavy an element, second variation can be a third off a self-consistent result.", "The anisotropy is for 0 K, and includes the dipolar energy. We haven't tested the orbital moments against measurements.", "An element's sites are numbered as they come in the structure.", "The remaining notes are on the crystal's structure and ground state.", "r²SCAN can give a metal moments that are too large, or that the real one lacks, and can choose the wrong order."], "caution": "The crystal's structure or ground state is in some doubt; see the notes after the results.", "structure": {"cell": {"a": 7.988, "b": 3.627, "c": 7.69, "beta": 107.66}, "sites": [["Ni", "4i", 0.0057, 0, 0.3466], ["Ni", "4i", 0.3389, 0, 0.1283], ["Ni", "4i", 0.3396, 0, 0.4493], ["Au", "2a", 0, 0, 0], ["Zn", "4i", 0.3219, 0, 0.765]], "relaxed_in": "r²SCAN", "starting_structure": "a calculated one from the Alexandria database"}, "values": {"anisotropy_constant_MJ_per_m3": 0.57, "anisotropy_energy_meV_per_magnetic_atom": 0.094, "easy_axis": "[−0.95 0 1]", "hard_axis": "[0.97 0 1]", "direction_is_clear_of_the_k_point_error": true, "anisotropy_field_T": 4.9, "magnetic_hardness_parameter": 2.91, "bound_on_the_energy_product_kJ_per_m3": 17, "spin_magnetisation_T": 0.29, "orbital_moments_μB": {"spins along [−0.95 0 1]": {"Ni1": 0.04, "Ni2": 0.029, "Ni3": 0.041}, "spins along b": {"Ni1": 0.03, "Ni2": 0.023, "Ni3": 0.043}}}, "ground_state": {"method": "r²SCAN", "program": "dft", "energy_above_hull_meV_per_atom": 57, "magnetic_order": "ferromagnetic", "kind_of_order_is_decided_in_this_method": false}, "notes_on_the_results": {"notes": ["Spin–orbit coupling is added to the collinear state by second variation. In r²SCAN the spin moments within atomic spheres are Ni1 0.54, Ni2 0.33, Ni3 0.65 μB. The magnetic atoms are taken to be those of Ni1 and Ni3.", "The easiest direction is [−0.95 0 1]. Spins along b cost 0.094 meV per magnetic atom more, and along [0.97 0 1], the hardest, 0.104. The barrier between the first two is K = 0.57 MJ/m³, to within about 0.04 from the k-points and how they are summed.", "In meV per magnetic atom, the energy along b less that along [−0.95 0 1] is made of +0.081 from spin–orbit coupling in second variation with smearing, +0.014 from removing the smearing and −0.001 from the dipolar fields between the atoms (without a sample's shape). Half the change in each element's spin–orbit energy is Ni +0.051, Au +0.037, Zn −0.003. That splits what two elements cause together equally between them, and would add up to the first part if second order were exact.", "Orbital moments are means over a site's atoms, projected on orthogonalised (Löwdin) atomic orbitals, in second variation, and positive where parallel to the atom's spin.", "The dipolar part is summed over the spin density of the run without spin–orbit coupling. It leaves out each atom's field on itself, taking an atom to be all the points that lie nearest to it.", "In its projected form, r²SCAN sees the spin density only along the direction that is being tested, so a tilt of the spins away from that direction has no exchange field. Symmetry lets the spins cant when they lie along some of these directions. The projected form leaves out the energy of that canting, which can exceed the whole anisotropy, and reverse its sign.", "The finest k-mesh has 3,200 points. The directions' energies are summed on it by tetrahedra, which have no smearing but converge more slowly with the k-mesh. The density, the spin and orbital moments and the elements' shares have a Gaussian smearing of 0.1 eV. The PAW data and the cutoff, of 528 eV, are the defaults of the DFT code.", "The remaining notes are on the crystal's structure and ground state.", "The magnetic order is undecided, since the lowest states are too close to rank with confidence."]}, "run_times": {"this_property": ["r²SCAN single point (9 atoms, 400 k-points, spin-polarised): 38 s on 8 vCPUs (Intel Xeon).", "NumPy and SciPy, dipolar sum over the spin density: 6 s on 8 vCPUs (Intel Xeon).", "r²SCAN single point with force-theorem magnetic anisotropy, continued from the converged state (9 atoms, 400 k-points, 3,200-point k-mesh for the non-self-consistent bands, spin-polarised): 6.7 min on 8 vCPUs (Intel Xeon).", "Together these used 60 vCPU-minutes."]}}